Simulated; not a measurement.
{"formula": "Ba2LaTi2O7", "space_group": "I4/mmm", "property": "altermagnetism and spin splitting", "method": {"name": "r²SCAN+U (U = 1.4 eV on Ti)", "program": "dft", "known_error": "Its classing of a given order agreed with a second analysis for all 137 antiferromagnets in our tests, so it is as sure as the calculated order and structure."}, "notes": ["These values belong to the calculated collinear order, which may well not be the real one, and another order would have others.", "The remaining notes are on the crystal's structure and ground state.", "r²SCAN+U can choose the wrong magnetic order, or give one to a crystal that really has none.", "A U can give moments to a compound with one d electron that really has none, as it does the metal SrVO₃, and VO₂, whose ions really pair."], "caution": "The crystal's structure or ground state is in some doubt; see the notes after the results.", "values": {"is_altermagnet": false, "largest_spin_moment_within_a_sphere_μB": 0.31}, "structure": {"cell": {"a": 4.008, "c": 21.002}, "sites": [["Ba", "4e", 0, 0, 0.182], ["La", "2a", 0, 0, 0], ["Ti", "4e", 0, 0, 0.4063], ["O", "2b", 0, 0, 0.5], ["O", "4e", 0, 0, 0.3129], ["O", "8g", 0, 0.5, 0.0869]], "relaxed_in": "r²SCAN+U (U = 1.4 eV on Ti)", "starting_structure": "a calculated one, made by putting other elements into a structure from the Materials Project or the Crystallography Open Database and relaxing it with the learned potential PET-OMat"}, "ground_state": {"method": "r²SCAN+U", "program": "dft", "energy_above_hull_meV_per_atom": 8, "magnetic_order": "antiferromagnetic"}, "notes_on_the_results": {"notes": ["In the calculated order, spins are opposed in all of the Ti–Ti pairs at 3.94 Å and in half at 4.01 Å. The real crystal's pattern can be another.", "It isn't an altermagnet, since a translation takes one spin's atoms to the other's, which makes the two spins' bands the same at every k-point. None of the orders that were searched is one.", "The remaining notes are on the crystal's structure and ground state.", "In its magnetic order, a distortion strains the crystal by up to 0.4%, which is averaged out in the structure that is given.", "The ground state's Fermi level lies about 0.8 eV above a gap of about 2.6 eV, with 2 electrons between them for every 24 atoms.", "The crystal comes out as a metal with its U, which suits insulators: a U favours moments, and an order of charges or orbitals that would open a gap can be missed."]}}